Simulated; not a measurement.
{"formula": "LaGaOS2", "space_group": "Pbcm", "property": "phonon spectrum", "method": {"name": "harmonic phonons by finite displacements in r²SCAN", "program": "The DFT code for the forces and phonopy 4.13 for the interpolation, with our own scripts for the force constants and sums", "known_error": "In our tests of r²SCAN on insulators without moments, the highest optical frequency at Γ, without any longitudinal shift, was typically 1.3% from the measured one (91 crystals) and the entropy at 298 K 1.2% (62), with nine in ten within about 6 and 4%, but one soft polar mode was 30% too low."}, "notes": ["The force constants are from frozen waves at 8 distinct wavevectors, on a superlattice that is at least 11 Å across.", "The LO–TO splitting is from Born charges and ε∞ found by perturbation theory with r²SCAN.", "The optical frequencies at Γ are without the shift of the longitudinal modes.", "The sums over the modes are given whether or not the crystal survives to each temperature, and leave out anharmonicity and thermal expansion.", "An instability between the calculated wavevectors could be missed, as could a weak one to a uniform strain.", "The Debye temperature is that of a Debye spectrum with the same mean frequency, and can lie far from the usual one, which rests on the sound waves.", "The dispersion's lines are in the reciprocal axes of the conventional cell, and run from Γ up to the wave that doubles the primitive cell. A point with * is interpolated, which is least sure for the lowest branches, and can make a real mode imaginary. At ζ = 0 the longitudinal modes have their shift for that direction.", "Wavevectors q are in the reciprocal axes of the conventional cell.", "The remaining notes are on the crystal's structure and ground state.", "A real form can lie above another if it is made at high pressure or temperature. DFT can also misrank two forms, as r²SCAN puts rutile above anatase, and hcp Co above bcc.", "The gap in r²SCAN is typically 20 to 30% too narrow, by our tests."], "structure": {"cell": {"a": 5.791, "b": 11.51, "c": 5.574}, "sites": [["La", "4d", 0.1501, 0.1075, 0.25], ["Ga", "4d", 0.4815, 0.8351, 0.25], ["O", "4c", 0.3758, 0.25, 0], ["S", "4d", 0.0999, 0.8452, 0.25], ["S", "4d", 0.3427, 0.5096, 0.25]], "relaxed_in": "r²SCAN", "starting_structure": "a calculated one from the Materials Project"}, "values": {"has_imaginary_modes": false, "highest_frequency_cm-1": 703, "optical_frequencies_at_gamma_cm-1": [61, 75, 75, 78, 82, 86, 99, 103, 107, 109, 113, 119, 128, 132, 136, 145, 148, 149, 153, 162, 180, 181, 188, 190, 201, 205, 206, 213, 215, 217, 217, 222, 234, 246, 248, 248, 250, 277, 280, 334, 347, 354, 385, 386, 393, 394, 395, 400, 401, 406, 431, 433, 434, 568, 569, 688, 697], "highest_longitudinal_frequency_at_gamma_cm-1": 703, "frequencies_at_zone_boundary_cm-1": {"q = (1/2, 0, 0)": [38, 66, 74, 78, 78, 81, 83, 88, 88, 95, 101, 111, 111, 119, 125, 129, 133, 140, 140, 151, 155, 159, 163, 174, 176, 180, 187, 188, 193, 195, 216, 219, 223, 226, 231, 241, 247, 254, 255, 259, 278, 280, 350, 355, 358, 364, 390, 393, 393, 393, 394, 398, 400, 409, 470, 492, 569, 569, 679, 682], "q = (0, 1/2, 0)": [41, 41, 43, 43, 69, 69, 82, 82, 88, 88, 97, 97, 117, 117, 123, 123, 135, 135, 145, 145, 155, 155, 170, 170, 185, 185, 204, 204, 209, 209, 216, 216, 217, 217, 238, 238, 246, 246, 247, 247, 279, 279, 350, 350, 381, 381, 393, 393, 394, 394, 401, 401, 431, 431, 438, 438, 569, 569, 700, 700], "q = (1/2, 1/2, 0)": [51, 51, 73, 73, 86, 86, 90, 90, 91, 91, 102, 102, 123, 123, 124, 124, 128, 128, 151, 151, 159, 159, 169, 169, 169, 169, 191, 191, 194, 194, 218, 218, 221, 221, 242, 242, 253, 253, 254, 254, 279, 279, 347, 347, 367, 367, 391, 391, 392, 392, 393, 393, 408, 408, 480, 480, 569, 569, 680, 680], "q = (0, 1/2, 1/2)": [60, 60, 60, 60, 86, 86, 86, 86, 110, 110, 110, 110, 125, 125, 125, 125, 140, 140, 140, 140, 163, 163, 163, 163, 181, 181, 181, 181, 206, 206, 206, 206, 229, 229, 229, 229, 243, 243, 243, 243, 341, 341, 341, 341, 373, 373, 373, 373, 397, 397, 397, 397, 416, 416, 416, 416, 648, 648, 648, 648], "q = (0, 0, 1/2)": [62, 62, 62, 62, 81, 81, 92, 92, 100, 100, 111, 111, 118, 118, 136, 136, 140, 140, 144, 144, 156, 156, 169, 169, 179, 179, 189, 189, 202, 202, 206, 206, 227, 227, 230, 230, 241, 241, 243, 243, 333, 333, 346, 346, 372, 372, 375, 375, 396, 396, 398, 398, 415, 415, 417, 417, 643, 643, 655, 655], "q = (1/2, 0, 1/2)": [72, 72, 73, 73, 83, 83, 91, 91, 105, 105, 107, 107, 124, 124, 130, 130, 148, 148, 159, 159, 163, 163, 164, 164, 171, 171, 176, 176, 191, 191, 196, 196, 225, 225, 232, 232, 246, 246, 256, 256, 347, 347, 355, 355, 358, 358, 366, 366, 382, 382, 386, 386, 437, 437, 441, 441, 636, 636, 639, 639], "q = (1/2, 1/2, 1/2)": [75, 75, 75, 75, 83, 83, 83, 83, 108, 108, 108, 108, 126, 126, 126, 126, 152, 152, 152, 152, 166, 166, 166, 166, 175, 175, 175, 175, 192, 192, 192, 192, 226, 226, 226, 226, 254, 254, 254, 254, 352, 352, 352, 352, 361, 361, 361, 361, 385, 385, 385, 385, 439, 439, 439, 439, 638, 638, 638, 638]}, "dispersion_cm-1": {"(ζ, 0, 0)": {"ζ = 0": [0, 0, 0, 61, 75, 75, 78, 82, 86, 99, 103, 107, 109, 113, 119, 128, 136, 136, 145, 149, 153, 157, 162, 180, 187, 190, 201, 204, 205, 206, 215, 217, 217, 222, 234, 237, 246, 248, 248, 250, 277, 281, 334, 347, 354, 386, 388, 393, 394, 395, 401, 406, 414, 431, 434, 489, 568, 569, 688, 697], "ζ = 1/4*": [25, 40, 64, 71, 72, 80, 81, 84, 85, 95, 106, 107, 108, 112, 124, 127, 134, 135, 144, 148, 158, 161, 163, 180, 180, 180, 191, 194, 199, 207, 216, 218, 218, 229, 230, 239, 245, 250, 252, 258, 277, 280, 342, 351, 354, 373, 389, 393, 393, 393, 397, 401, 409, 423, 455, 490, 569, 569, 684, 689], "ζ = 1/2": [38, 66, 74, 78, 78, 81, 83, 88, 88, 95, 101, 111, 111, 119, 125, 129, 133, 140, 140, 151, 155, 159, 163, 174, 176, 180, 187, 188, 193, 195, 216, 219, 223, 226, 231, 241, 247, 254, 255, 259, 278, 280, 350, 355, 358, 364, 390, 393, 393, 393, 394, 398, 400, 409, 470, 492, 569, 569, 679, 682]}, "(0, ζ, 0)": {"ζ = 0": [0, 0, 0, 61, 75, 76, 78, 82, 86, 99, 103, 107, 109, 113, 119, 132, 134, 136, 148, 149, 149, 153, 162, 180, 181, 190, 201, 205, 206, 207, 213, 217, 217, 222, 234, 236, 246, 248, 248, 250, 277, 281, 347, 354, 376, 385, 393, 394, 394, 395, 401, 401, 431, 433, 434, 440, 568, 569, 697, 703], "ζ = 1/4*": [22, 22, 36, 55, 62, 79, 81, 85, 87, 97, 98, 100, 112, 115, 118, 132, 134, 136, 145, 147, 152, 155, 164, 177, 182, 188, 202, 205, 207, 208, 214, 217, 217, 220, 236, 237, 246, 247, 247, 249, 278, 280, 348, 352, 378, 384, 393, 393, 394, 394, 401, 401, 431, 432, 436, 440, 568, 569, 698, 702], "ζ = 1/2": [41, 41, 43, 43, 69, 69, 82, 82, 88, 88, 97, 97, 117, 117, 123, 123, 135, 135, 145, 145, 155, 155, 170, 170, 185, 185, 204, 204, 209, 209, 216, 216, 217, 217, 238, 238, 246, 246, 247, 247, 279, 279, 350, 350, 381, 381, 393, 393, 394, 394, 401, 401, 431, 431, 438, 438, 569, 569, 700, 700]}, "(0, 0, ζ)": {"ζ = 0": [0, 0, 0, 61, 75, 75, 78, 82, 99, 103, 107, 109, 113, 118, 128, 132, 136, 145, 148, 149, 151, 153, 162, 181, 187, 190, 196, 201, 205, 206, 213, 215, 217, 217, 222, 234, 246, 248, 248, 250, 281, 320, 334, 347, 354, 385, 386, 393, 394, 395, 401, 401, 406, 431, 433, 434, 569, 602, 688, 697], "ζ = 1/4*": [33, 40, 67, 75, 75, 78, 79, 80, 98, 99, 114, 114, 123, 124, 127, 135, 135, 136, 144, 145, 154, 157, 167, 175, 176, 190, 191, 196, 199, 202, 208, 213, 220, 224, 232, 234, 241, 243, 243, 247, 308, 327, 334, 351, 357, 378, 385, 393, 395, 399, 399, 400, 403, 417, 427, 428, 596, 620, 680, 681], "ζ = 1/2": [62, 62, 62, 62, 81, 81, 92, 92, 100, 100, 111, 111, 118, 118, 136, 136, 140, 140, 144, 144, 156, 156, 169, 169, 179, 179, 189, 189, 202, 202, 206, 206, 227, 227, 230, 230, 241, 241, 243, 243, 333, 333, 346, 346, 372, 372, 375, 375, 396, 396, 398, 398, 415, 415, 417, 417, 643, 643, 655, 655]}}, "density_of_states": {"bin_width_cm-1": 40, "percent_of_modes": [1, 8, 14, 13, 14, 10, 7, 2, 6, 11, 6, 2, 0, 0, 2, 1, 2, 1]}, "mean_frequency_cm-1": 247, "mean_frequency_by_element_cm-1": {"La": 107, "Ga": 216, "O": 439, "S": 237}, "debye_temperature_of_the_mean_frequency_K": 474, "widest_gap_cm-1": 76, "branch_groups": [{"branches": 40, "range_cm-1": [0, 259], "kinetic_energy_percent": {"S": 44, "La": 30, "Ga": 23}}, {"branches": 16, "range_cm-1": [277, 492], "kinetic_energy_percent": {"O": 44, "S": 40, "Ga": 16}}, {"branches": 4, "range_cm-1": [568, 703], "kinetic_energy_percent": {"O": 93}}], "zero_point_energy_meV_per_atom": 46.0, "vibrational_free_energy_meV_per_atom": {"50 K": 46, "100 K": 43, "200 K": 28, "298 K": 4, "600 K": -109, "1000 K": -317}, "vibrational_entropy_J_per_K_mol_atoms": {"50 K": 2.5, "100 K": 8.4, "200 K": 19.2, "298 K": 27.3, "600 K": 43.4, "1000 K": 55.8}, "isochoric_heat_capacity_J_per_K_mol_atoms": {"50 K": 5.2, "100 K": 12.0, "200 K": 18.9, "298 K": 21.6, "600 K": 24.0, "1000 K": 24.6}, "isochoric_specific_heat_at_298_K_J_per_g_K": 0.374, "mean_on_site_force_constant_N_per_m": {"La": 114, "Ga": 255, "O": 205, "S": 124}, "rms_displacement_along_one_axis_at_298_K_Å": {"La": 0.087, "Ga": 0.08, "O": 0.083, "S": 0.092}, "rms_displacement_along_one_axis_at_0_K_Å": {"La": 0.037, "Ga": 0.039, "O": 0.055, "S": 0.052}, "rms_displacement_by_axis_at_298_K_Å": {"La": {"a": 0.089, "b": 0.079, "c": 0.093}, "Ga": {"a": 0.075, "b": 0.082, "c": 0.082}, "O": {"a": 0.085, "b": 0.086, "c": 0.079}, "S": {"a": 0.082, "b": 0.089, "c": 0.103}}}, "ground_state": {"method": "r²SCAN", "program": "dft", "energy_above_hull_meV_per_atom": 13, "magnetic_order": "none"}, "notes_on_the_results": {"notes": ["The zone's boundary is listed only where a wave doubles the cell. The softest mode there has 74% of its kinetic energy on La and 21% on Ga, and moves the atoms mostly along c. La moves furthest.", "The remaining notes are on the crystal's structure and ground state.", "The crystal lies 13 meV per atom above another structure of this formula, one built by analogy with a form of LaGaOSe₂, in space group Pca2_1."]}, "run_times": {"this_property": ["r²SCAN single point (20 atoms, 64 k-points): 30 s on 4 vCPUs (AMD EPYC).", "r²SCAN single point, 82 runs: from 15 s (20 atoms, 64 k-points) to 46 s (40 atoms, 32 k-points) on 16 vCPUs (AMD EPYC), summing to 42 min.", "r²SCAN DFPT permittivity and Born charges with their ground state (20 atoms, 48 k-points, further k-points of its own for the field's response): 25 s on 16 vCPUs (AMD EPYC).", "phonopy, phonon spectrum and thermal properties from given force constants (20 atoms): 6 s on 4 vCPUs (Intel Xeon).", "phonopy, phonon density of states from given force constants (20 atoms): 2 s on 4 vCPUs (Intel Xeon).", "phonopy, phonon dispersion from given force constants (20 atoms): 1 s on 4 vCPUs (Intel Xeon).", "Together these used 11 vCPU-hours."]}}